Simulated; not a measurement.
{"formula": "SrSc4Au5", "space_group": "P4/mmm", "property": "orbital make-up of the electronic states", "method": {"name": "r²SCAN, with Löwdin's projections of the states", "program": "our DFT code", "known_error": "In our tests on 61 crystals, our DFT code and VASP agreed within 0.05 eV on a centre and 1 point on a share nine times in ten, but another choice of orbitals often changes a share by 10 to 60% of itself, and typically moves a centre by 0.1 eV, or by 0.3 for an early metal's d and 0.7 for a metal's p."}, "notes": ["Our DFT code projects the states on free atoms' orbitals, made orthogonal by Löwdin's method, and our own script averages over energy, so counts and shares are approximate.", "A shell's centre is the mean energy of the middle 80% of its filled states, over all its element's atoms, and its marks are the means around their 10% and 90% points. Its count includes its share of the bonds, so a formally empty shell has one too.", "Energies are from the Fermi level, and states are counted down to −12 eV, or −17 for Sc 3d. A shell may have gaps between its marks, so its centre is a mean and needn't be a level. Weight in a distant band can pull a mark far out, and the centre too.", "Densities of states are of both spins, and are converged to about 5%, except beside narrow peaks and in dips. Those at the Fermi level are averaged over about 0.1 eV, so beside a steep edge they take in its tail.", "The rest of the states lies in shells that aren't named, such as most elements' outer s, or in no orbital, as between the atoms. Most metals' empty p shells aren't projected on, so their neighbours' counts and shares take in part of that weight.", "The empty d shell of Sr is projected on for the shares, and not for the counts.", "The d shells of Sr and Sc are wide enough to take in part of the neighbours' states, so their weight in the filled states and at the Fermi level can be too high.", "These states are calculated without spin–orbit coupling, which would split Au 5d."], "values": {"filled_shells": {"Sc 3d": {"electrons_per_atom": 1.9, "centre_eV": -2.43, "lower_mark_eV": -5.8, "upper_mark_eV": -0.2}, "Au 5d": {"electrons_per_atom": 9.6, "centre_eV": -5.09, "lower_mark_eV": -5.9, "upper_mark_eV": -4.0}}, "states_at_the_fermi_level_per_eV_per_atom": 0.59, "mean_states_per_eV_per_atom_in_ranges_from_the_fermi_level": {"−1.5 to 0 eV": 0.52, "−0.3 to 0 eV": 0.62, "0 to 0.3 eV": 0.57, "0 to 1.5 eV": 0.95}, "shares_at_the_fermi_level_percent": {"Sc 3d": 52, "Sr 4d": 10, "Au 5d": 7, "the rest": 32}, "states_at_the_fermi_level_per_eV_per_atom_of_its_element": {"Sr 4d": 0.56, "Sc 3d": 0.76, "Au 5d": 0.078}}, "structure": {"cell": {"a": 3.443, "c": 17.477}, "sites": [["Sr", "1a", 0, 0, 0], ["Sc", "2g", 0, 0, 0.2137], ["Sc", "2g", 0, 0, 0.4053], ["Au", "1d", 0.5, 0.5, 0.5], ["Au", "2h", 0.5, 0.5, 0.1301], ["Au", "2h", 0.5, 0.5, 0.3103]], "relaxed_in": "r²SCAN", "starting_structure": "a calculated one from the Alexandria database"}, "ground_state": {"method": "r²SCAN", "program": "our DFT code", "energy_above_hull_meV_per_atom": 29, "magnetic_order": "none"}, "notes_on_the_results": {"notes": ["Within 1.5 eV of the Fermi level the density of states, per eV and atom and averaged over about 0.1 eV, is highest (1.29) at the upper end of that range. Within 1.5 eV of the Fermi level it is lowest (0.20) at the lower end of that range."]}, "run_times": {"this_property": ["Our DFT code, r²SCAN single point with density of states, 2 runs (10 atoms, 300 k-points, 1,444-point k-mesh for the density of states): 21 to 23 s each on 16 vCPUs (AMD EPYC).", "Of these, the runs added for the analysis of the shells (methods run: r²SCAN) used 6.1 vCPU-minutes.", "Of these, the runs added for the analysis of the Fermi level (methods run: r²SCAN) used 5.6 vCPU-minutes.", "A calculation may also rest on runs that weren't added for it."]}}